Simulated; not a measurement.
{"material": "amorphous Zr₅₁Hf₄₉ oxynitride with 34% N", "family": "amorphous high-κ oxides", "design": {"base": "Hf", "second": "Zr", "second_percent": 51, "third": null, "third_percent": 0, "fourth": null, "fourth_percent": 0, "nitrogen": 34}, "nominal_atomic_percent": {"Hf": 18.09, "N": 21.45, "O": 41.64, "Zr": 18.82}, "method": "One cell of this glass, which learned potentials quenched from the melt and DFT then relaxed. One cell's values scatter about the glass's. Springs kept the hot anions from pairing. So fast a quench leaves more disorder than a real glass has, and the composition may really crystallise or unmix. VASP then calculated the cells in r²SCAN+rVV10 at one k-point, without spin. A cell counts as relaxed if no force is over 0.15 eV/Å. A learned potential proposes how the ions follow a strain or a field, and directions in which it slides are pinned. That can leave one cell's modulus a fifth too high. The moduli are Voigt's averages, an upper bound. Neighbours are counted within 1.32 times the cation's usual distance to its three nearest anions, and their means are over the cations. The mean bond length averages each kind of bond's median. The formation energy is from the elements' crystals and molecules, whose runs had their own cutoff and k-meshes, with no correction. The electrons' responses are plain r²SCAN's. The spectrum is of independent electrons on a finer mesh, with the empty bands raised by HSE06's shift. Tauc's line is fitted where α is 30,000 to 200,000 per cm, and no gap is given where it ends well below the cells' lowest transitions. The index is at 633 nm, from ε∞ in a finite field, with that spectrum's dispersion.", "check_against_measurements": {"summary": "Against measurements on dense films and bulk glasses of oxides and oxynitrides, this method's mean error, and its root-mean-square error in a change, were: density 1% low and 5% (45 cases); Young's modulus 18% low and 21% (29 cases); index 1% high and 3% (34 cases); dielectric constant κ 3% low and 37% (76 cases); Tauc gap 13% low and 23% (31 cases, and 1 with no value). Over amorphous materials of all sorts, they were 1% high and 2% for 50 bond lengths, and 1% high and 13% for 53 coordination numbers. No formation energy or thermal conductivity was compared.", "properties": {"density": {"bar": "met", "least_change_taken_as_resolved": "12%"}, "Young's modulus": {"bar": "missed, with an error in a change of 21% (23% among films), against a bar of 11% and 64% for predicting no change", "least_change_taken_as_resolved": "26%"}, "refractive index": {"bar": "missed, with an error in a change of 4.1% among films, against a bar of 3.5% and 19% for predicting no change", "least_change_taken_as_resolved": "7%"}, "dielectric constant κ": {"bar": "missed, with an error in a change of 37% (45% among films), against a bar of 15% and 90% for predicting no change", "least_change_taken_as_resolved": "57%"}, "Tauc gap": {"bar": "missed, with an error in a change of 23%, against a bar of 9% and 39% for predicting no change", "least_change_taken_as_resolved": "26%"}, "mean bond length": {"bar": "missed, with an error in a change of 2.7% among films, against a bar of 2% and 22% for predicting no change", "least_change_taken_as_resolved": "4%"}, "mean coordination number": {"bar": "missed, with an error in a change of 13% (15% among films), against a bar of 10% and 69% for predicting no change", "least_change_taken_as_resolved": "17%"}}}, "known_limit": "In the comparison with measurements, five of nine films with much La or Zr had a calculated κ of 1.6 to 1.8 times the measured one, though two of LaLuO₃ had a third too little. So a rise in κ that comes from adding either may not be real.", "atoms_in_the_cell": {"Hf": 18, "N": 22, "O": 43, "Zr": 20}, "density_g_per_cm3": 7.587, "youngs_modulus_gpa": 158.507, "mean_coordination": 6.053, "mean_bond_length_angstrom": 2.13, "formation_energy_ev_per_atom": -2.952, "static_dielectric_constant": 28.777, "refractive_index": 2.442, "tauc_gap_ev": 3.262, "bulk_modulus_gpa": 152.163, "shear_modulus_gpa": 59.752, "electronic_dielectric_constant": 5.605, "hse06_gap_between_levels_at_gamma_ev": 2.927, "failures": [], "structure_from_the_learned_potential": {"cubic_cell_side_angstrom": 10.987, "positions_angstrom": {"Hf": [[1.39, 8.248, 3.463], [9.353, 1.929, 6.721], [5.821, 8.474, 4.863], [1.772, 0.936, 4.549], [8.104, 10.521, 7.8], [4.295, 2.761, 4.002], [5.125, 0.797, 7.105], [10.482, 9.955, 5.61], [9.972, 0.584, 2.157], [0.012, 2.221, 9.345], [1.064, 3.146, 6.526], [4.226, 10.587, 2.045], [9.751, 4.118, 3.899], [8.645, 7.215, 5.914], [2.643, 6.65, 9.124], [5.977, 6.22, 7.866], [5.23, 8.755, 9.607], [0.798, 6.199, 6.106]], "N": [[4.706, 1.801, 8.964], [7.677, 1.803, 0.122], [0.177, 1.357, 5.905], [2.93, 8.798, 2.199], [1.931, 2.248, 8.487], [5.262, 6.993, 3.491], [0.209, 4.519, 5.215], [6.614, 7.21, 9.532], [7.138, 1.818, 7.403], [10.282, 3.412, 7.762], [1.554, 9.832, 4.726], [0.5, 1.548, 3.084], [7.866, 8.645, 4.393], [9.298, 8.952, 7.274], [0.049, 7.709, 1.974], [8.592, 5.821, 4.254], [0.908, 7.411, 10.061], [3.02, 0.022, 0.334], [10.752, 4.174, 10.245], [5.549, 9.127, 0.721], [9.522, 0.789, 8.526], [3.271, 1.18, 3.015]], "O": [[2.373, 6.008, 1.134], [2.037, 4.972, 7.35], [0.565, 10.538, 1.299], [7.835, 0.324, 2.519], [4.055, 10.145, 8.302], [7.664, 7.119, 1.743], [5.856, 4.15, 8.383], [8.722, 0.139, 5.778], [6.657, 7.489, 6.467], [10.595, 1.757, 0.397], [6.302, 10.3, 6.327], [10.366, 4.699, 1.993], [1.752, 7.651, 7.484], [2.396, 3.04, 0.536], [6.771, 10.249, 9.386], [2.567, 2.754, 5.211], [7.523, 4.382, 1.619], [3.514, 4.889, 9.699], [1.268, 10.083, 9.541], [5.859, 4.394, 4.407], [5.292, 5.77, 0.845], [4.322, 7.405, 8.246], [3.424, 4.546, 3.323], [8.867, 9.654, 1.015], [10.008, 10.057, 3.549], [7.792, 5.318, 7.107], [3.972, 8.047, 5.627], [3.487, 7.981, 10.517], [0.853, 9.935, 7.137], [5.675, 0.733, 1.307], [8.993, 2.523, 2.588], [6.182, 1.735, 4.097], [4.824, 2.644, 6.246], [10.65, 7.812, 5.129], [5.049, 3.192, 2.027], [8.444, 3.134, 5.273], [7.95, 4.24, 9.939], [4.624, 5.243, 6.545], [2.069, 6.692, 4.552], [9.326, 6.355, 10.61], [5.438, 10.079, 3.728], [3.473, 0.276, 6.025], [10.249, 6.51, 7.473]], "Zr": [[4.436, 7.563, 1.47], [9.11, 8.375, 2.578], [9.315, 3.46, 0.639], [1.757, 1.413, 1.462], [0.107, 8.63, 8.46], [6.696, 3.674, 6.204], [7.236, 10.969, 4.379], [3.76, 3.618, 8.125], [6.862, 2.286, 2.045], [7.348, 6.065, 0.022], [9.567, 5.06, 8.807], [1.637, 9.146, 0.37], [2.926, 0.553, 9.374], [3.632, 4.438, 1.108], [0.286, 6.084, 0.669], [7.176, 10.616, 0.449], [6.743, 2.483, 9.328], [6.936, 5.704, 3.124], [3.987, 5.927, 4.722], [2.749, 9.41, 6.454]]}}, "structure_relaxed_by_dft": {"cubic_cell_side_angstrom": 10.971, "positions_angstrom": {"Hf": [[1.407, 8.213, 3.459], [9.327, 1.932, 6.723], [5.789, 8.472, 4.885], [1.771, 0.927, 4.548], [8.082, 10.491, 7.786], [4.301, 2.736, 3.998], [5.117, 0.784, 7.074], [10.464, 9.922, 5.599], [9.957, 0.577, 2.131], [0.03, 2.189, 9.333], [1.067, 3.157, 6.502], [4.244, 10.573, 2.059], [9.733, 4.111, 3.9], [8.617, 7.159, 5.93], [2.622, 6.649, 9.104], [5.934, 6.214, 7.856], [5.206, 8.757, 9.592], [0.791, 6.226, 6.105]], "N": [[4.713, 1.802, 8.942], [7.685, 1.812, 0.123], [0.181, 1.372, 5.891], [2.948, 8.771, 2.204], [1.949, 2.263, 8.456], [5.245, 6.98, 3.496], [0.188, 4.538, 5.227], [6.588, 7.217, 9.509], [7.135, 1.797, 7.39], [10.273, 3.397, 7.773], [1.534, 9.81, 4.72], [0.5, 1.56, 3.076], [7.839, 8.629, 4.392], [9.298, 8.943, 7.253], [0.062, 7.709, 1.968], [8.577, 5.822, 4.244], [0.899, 7.434, 10.044], [3.023, 10.97, 0.361], [10.729, 4.154, 10.241], [5.57, 9.111, 0.721], [9.513, 0.765, 8.529], [3.274, 1.176, 3.02]], "O": [[2.331, 5.956, 1.097], [2.025, 5.001, 7.352], [0.586, 10.508, 1.353], [7.817, 0.317, 2.47], [4.023, 10.153, 8.277], [7.635, 7.116, 1.751], [5.867, 4.138, 8.352], [8.73, 0.141, 5.79], [6.639, 7.482, 6.469], [10.599, 1.736, 0.393], [6.31, 10.282, 6.313], [10.314, 4.72, 1.996], [1.722, 7.673, 7.495], [2.453, 2.967, 0.457], [6.735, 10.236, 9.356], [2.577, 2.759, 5.215], [7.519, 4.359, 1.631], [3.555, 4.901, 9.667], [1.225, 10.144, 9.572], [5.828, 4.399, 4.413], [5.295, 5.736, 0.863], [4.297, 7.421, 8.223], [3.405, 4.525, 3.294], [8.877, 9.633, 1.011], [9.925, 10.068, 3.562], [7.771, 5.331, 7.091], [3.934, 8.017, 5.609], [3.485, 7.961, 10.511], [0.865, 9.959, 7.125], [5.676, 0.726, 1.289], [8.995, 2.499, 2.597], [6.201, 1.719, 4.106], [4.824, 2.628, 6.228], [10.629, 7.801, 5.1], [5.043, 3.176, 2.026], [8.435, 3.144, 5.279], [7.935, 4.247, 9.93], [4.595, 5.222, 6.554], [2.05, 6.64, 4.525], [9.309, 6.353, 10.575], [5.462, 10.073, 3.722], [3.485, 0.268, 5.967], [10.194, 6.5, 7.431]], "Zr": [[4.457, 7.554, 1.472], [9.1, 8.343, 2.588], [9.309, 3.452, 0.643], [1.765, 1.4, 1.476], [0.098, 8.708, 8.49], [6.675, 3.655, 6.199], [7.299, 10.895, 4.339], [3.749, 3.637, 8.094], [6.851, 2.272, 2.052], [7.337, 6.078, 0.014], [9.535, 5.06, 8.776], [1.649, 9.137, 0.379], [2.97, 0.61, 9.4], [3.627, 4.41, 1.083], [0.272, 6.074, 0.654], [7.179, 10.589, 0.437], [6.726, 2.487, 9.323], [6.911, 5.687, 3.117], [3.966, 5.888, 4.703], [2.742, 9.402, 6.454]]}}, "run_times": ["melt and quench on the learned potential PET-MAD-S 1.6 (with VASP's single points, to correct its pressure), 6 runs (100 to 103 atoms): 7,999 to 10,349 s each on 4 vCPUs (AMD EPYC).", "r²SCAN+rVV10 relaxation in VASP, 6 runs (100 to 103 atoms): 261 to 1,114 s each on 16 vCPUs (AMD EPYC, Intel Xeon).", "r²SCAN response to a field in VASP, 4 runs (100 to 103 atoms): 880 to 1,210 s each on 16 vCPUs (AMD EPYC, Intel Xeon).", "r²SCAN+rVV10 force constants in VASP, 4 runs (100 to 103 atoms): 297 to 1,273 s each on 16 vCPUs (AMD EPYC, Intel Xeon).", "r²SCAN+rVV10 elastic constants in VASP, 6 runs (100 to 103 atoms): 571 to 1,636 s each on 16 vCPUs (AMD EPYC, Intel Xeon).", "HSE06 levels in VASP, 4 runs (100 to 103 atoms): 166 to 353 s each on 16 vCPUs (AMD EPYC, Intel Xeon).", "r²SCAN optical spectrum in VASP, 4 runs (100 to 103 atoms): 492 to 843 s each on 16 vCPUs (AMD EPYC, Intel Xeon)."]}